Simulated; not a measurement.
{"formula": "Cs3Sr2USe6", "space_group": "C2/m", "property": "relaxed structure and formation energy", "method": {"name": "r²SCAN+rVV10", "program": "dft", "known_error": "On compounds of Pa to Cm in our tests, with or without rVV10, it missed over 50 measured formation enthalpies by 0.07 to 0.08 eV per atom and 147 volumes by 2.2% on average. Its competing phases and elements may have used any of our builds. Put on one zero, their energies agreed within 0.13 meV per atom in nine of ten, but about one magnetic run in fifty ended in another state."}, "notes": ["A learned potential took the relaxation's first steps, and DFT finished it. No distortion of lower symmetry was looked for, except any that an order of spins or orbitals brings, so the crystal may be unstable against one.", "The values with spin–orbit coupling rest on a further run, with no atom moved and the spins started along c. All the others leave it out. With Pa to Cm we haven't tested the coupling's effect on the formation energy against measurement, and it can differ much between functionals and between programs.", "The hull is built from a list of measured and predicted phases of these elements, in the same method. Most of those were relaxed by a learned potential and then loosely by DFT, which in a few left the potential's cell as it was.", "In our tests the cohesive energies of Th to Cm missed by up to 1 eV per atom.", "A label such as Cs1 counts that element's sites, in the structure's order.", "The formation energy is relative to bcc Cs, fcc Sr (ferromagnetic in r²SCAN+rVV10, unlike the real metal; the moments lower that metal by about 8 meV per Sr atom), α-U and trigonal Se.", "Our list of phases has no other structure of this formula, so none was compared.", "A partly filled 5f shell has several states in r²SCAN, and a calculation can end in one that is up to 0.1 eV per atom above the lowest, with another gap and another ranking of the magnetic orders.", "The moments on uranium are the spins alone, without the orbital moment, which opposes the spin and is usually as large or larger. The real moments on uranium, and their order, may be quite different, or they may vanish.", "Uranium has no stable isotope, so this crystal is radioactive.", "Its gap is called direct or indirect in the zone of the magnetic cell, which is twice as large as the crystal's primitive cell and folds its bands. r²SCAN puts the filled 5f levels of uranium too high and the empty ones too low, so the real gap may be much wider than r²SCAN's.", "With spin–orbit coupling a gap in r²SCAN+rVV10 is usually too narrow, so it needn't be nearer the real one than the gap without.", "r²SCAN+rVV10 can choose the wrong magnetic order, or give one to a crystal that really has none."], "caution": "Some of these results are doubtful; see the notes after them.", "structure": {"cell": {"a": 7.648, "b": 13.207, "c": 8.641, "beta": 106.99}, "sites": [["Cs", "2a", 0, 0, 0], ["Cs", "4g", 0, 0.3232, 0], ["Sr", "4h", 0, 0.1656, 0.5], ["U", "2d", 0, 0.5, 0.5], ["Se", "4i", 0.2658, 0, 0.6951], ["Se", "8j", 0.2136, 0.3495, 0.6898]], "relaxed_in": "r²SCAN+rVV10", "before_relaxation": {"source": "a calculated one from the Alexandria database", "space_group": "C2/m", "cell": {"a": 7.76, "b": 13.416, "c": 8.722, "beta": 107.19}, "sites": [["Cs", "2a", 0, 0, 0], ["Cs", "4g", 0, 0.3262, 0], ["Sr", "4h", 0, 0.166, 0.5], ["U", "2d", 0, 0.5, 0.5], ["Se", "4i", 0.2662, 0, 0.6917], ["Se", "8j", 0.2125, 0.3504, 0.6887]]}}, "values": {"formation_energy_eV_per_atom": -1.823, "energy_above_hull_meV_per_atom": 0, "cohesive_energy_eV_per_atom": 4.19, "band_gap_eV": 1.44, "gap_is_direct": true, "least_direct_gap_eV": 1.44, "density_g_per_cm3": 5.12, "volume_Å3_per_atom": 34.78, "magnetic_order": "antiferromagnetic", "kind_of_order_is_decided_in_this_method": true, "net_moment_μB_per_formula_unit": 0.0, "formation_energy_with_spin_orbit_eV_per_atom": -1.833, "band_gap_with_spin_orbit_eV": 1.22, "dimensions_of_bonding": 3, "is_polar": false, "nearest_neighbours_Å": {"U–Se": 2.78, "Sr–Se": 3.1, "Cs–Se": 3.54}, "neighbours": {"Cs1": "6 Se (4 at 3.54 and 2 at 3.77 Å)", "Cs2": "6 Se (2 at 3.54, 2 at 3.58 and 2 at 3.71 Å)", "Sr": "6 Se (2 at 3.10, 2 at 3.11 and 2 at 3.12 Å) [SrSe₆ octahedron, angles 77 to 97°]", "U": "6 Se (4 at 2.78 and 2 at 2.80 Å) [USe₆ octahedron]", "Se1": "1 U at 2.80 Å, 2 Sr at 3.12 Å and 3 Cs (2 at 3.58 and 1 at 3.77 Å)", "Se2": "1 U at 2.78 Å, 2 Sr at 3.10 and 3.11 Å and 3 Cs (2 at 3.54 and 1 at 3.71 Å)"}, "lowest_mixture_of_other_formulas": [{"formula": "Cs3USe4", "space_group": "P2/c", "share_of_atoms": 0.667, "formation_energy_eV_per_atom": -1.49, "structure_is_by_analogy": true}, {"formula": "SrSe", "space_group": "Fm-3m", "share_of_atoms": 0.333, "formation_energy_eV_per_atom": -2.388, "structure_is_from": "the Materials Project"}], "energy_above_that_mixture_meV_per_atom": -34}, "notes_on_the_results": {"notes": ["Through its 6 Se, Sr shares edges with 3 Sr and 3 U. Through its 6 Se, U shares edges with 6 Sr. That count leaves out Cs.", "The relaxed crystal is itself among the listed phases, one from Alexandria.", "The spins lie 7.6 Å or more apart and hardly couple, so they would be paramagnetic at all but the lowest temperatures.", "Its band edges weren't searched for again with spin–orbit coupling, so its gap with that may be too wide."]}, "run_times": {"relaxation_and_ground_state": ["The learned potential PET-OMat, first guess at the structure, which DFT may not use (12 atoms): 7 s on 4 vCPUs (Intel Xeon).", "r²SCAN+rVV10 single point, 7 runs (12 atoms): from 7 s (18 k-points, light settings) to 28 s (24 k-points, spin-polarised, light settings) on 4 vCPUs, summing to 2.1 min.", "r²SCAN+rVV10 single point, 8 runs (spin-polarised): from 9 s (24 atoms, 9 k-points, light settings) to 36 s (24 atoms, 48 k-points) on 16 vCPUs (AMD EPYC), summing to 2.0 min.", "r²SCAN+rVV10 relaxation (12 atoms, 3×3×3 k-mesh, spin-polarised, 8 steps): 4.1 min on 16 vCPUs (Intel Xeon).", "r²SCAN+rVV10 single point with band energies, 3 runs (24 atoms, spin-polarised): from 41 s (12 k-points, bands at 13 k-points) to 2.1 min (48 k-points, bands at 36 k-points) on 16 vCPUs, summing to 4.2 min.", "r²SCAN+rVV10+SOC single point with band energies (24 atoms, 12 k-points, bands at 13 k-points): 69 s on 16 vCPUs (AMD EPYC).", "Together these used 3.2 vCPU-hours."]}}